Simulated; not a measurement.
{"subject": "Diffusion of one W adatom at a close-packed step of Fe(110)", "series": ["Adatoms at a close-packed step of Fe(110), in which the adatom changes", "W adatoms at a close-packed step of metals' bcc (110) faces, in which the substrate's metal changes"], "substrate": "The cell has Fe₈₀ and one adatom, in 9.91 × 10.70 Å at 90°, and is 24.0 Å high. It was cut from the bcc crystal (a = 2.861 Å in RPBE), with close-packed rows along x, and its lowest 40 atoms are held. The slab is the vicinal (5 4 1) face, whose straight steps have no kinks and lie only four or five rows apart. In RPBE the slab's moments of over 0.3 μB are all parallel. The clean slab was relaxed in each semilocal method, also from one random shake, which found nothing lower by over 0.02 eV. No other reconstruction was tried, whatever the real face does.", "method": {"RPBE": "Plane-wave PAW in the DFT code, with a cutoff of 420 eV (the middle of a smooth one), 3 × 3 k-points centred on Γ, Gaussian smearing of 0.15 eV extrapolated to zero, and a dipole correction. Spin is collinear, with a free moment. Each site and saddle is converged to 0.03 eV/Å on DFT's own forces, and each saddle's DFT curvature along its path is negative or nearly zero, unless a doubt says otherwise. Forces had an SCF tolerance of 1e-6 eV an atom, which is looser than the default. Each energy had the default, and the program's search for lower electronic states. In a magnetic slab that search keeps the order of the slab's moments.", "r²SCAN+rVV10": "Converged in the same way at its own lattice constant (-0.2%), with a cutoff of 510 eV. Its points began at RPBE's, and it had no search of its own for other sites or paths.", "search": "The learned potential PET-OMat-S v1.0.0, corrected to this case's 41 RPBE points, proposed the structures. From 20 unlike places it found 5 sites and traced 5 paths between sites, and 2 exchanges with one surface atom, of which DFT followed the lowest if it came within about 0.6 eV of the hops. Every energy here is DFT's, but which sites a saddle joins, and the stability of each point in other directions, rest on that corrected potential.", "left_out": "The energies have no zero-point or thermal part, and no spin–orbit coupling. The cell is neutral, and the surface has no defects but those named."}, "known_errors": ["Against 5 measured barriers along steps, r²SCAN+rVV10's median error is 35% (0.27 eV), and against 10 measured Ehrlich–Schwoebel barriers it is 0.15 eV (120% of their mean size), with 0.68 eV the worst. PBEsol's are 39% and 136%, and RPBE's 30% and 98%. Always guessing the median measured value would err by 18% and 0.05 eV (44%), so both miss our marks. It was noticed afterwards that one measured descent probably counts from a trap at the step's brink. Counted so, r²SCAN+rVV10's median error falls to 0.10 eV (85%), which still misses. Real steps have kinks, at which descent can be easier. On flat faces, mostly of metals, r²SCAN+rVV10's barriers have a median error of 26% against 87 measurements, which misses our mark of 20%.", "Against 26 measured adsorption energies of metal atoms, nearly all on metals, r²SCAN+rVV10's median error is 26% (0.53 eV; always guessing the measured median gives 15%), and it binds too strongly in 21. That misses our mark of 10%.", "A harder search from other starts, begun on another potential, was made for 7 random cases of this sort (1 slower one had not ended, and may do worse). It changed none of 27 barriers by over 0.03 eV, and 1 more had a value in only one of the searches. Rearranged structures are only met by chance, and it met one over 0.1 eV below the usual search's lowest in none of those cases.", "In 4 random cases at steps, one more layer with a finer k-mesh and more vacuum changed barriers by a mean of 0.02 eV (4% of their mean size) and at most 0.05 eV, and adsorption energies by a mean of 0.01 eV (1% or less of their mean size) and at most 0.01 eV. It changed one case's Ehrlich–Schwoebel barriers by more, from +0.09 to -0.06 eV by a hop, and from -0.07 to -0.16 by exchange. Wider terraces weren't tried. "], "meanings": "An adsorption energy is from the clean slab and the free atom, and is negative where the atom binds. The terrace's hop runs along the step, between the first and second rows behind the edge's own. A barrier for descending counts from the lowest site at the brink, or from the terrace's if the brink has none. An Ehrlich–Schwoebel barrier is the descent's saddle less that of the terrace's hop. In an exchange the adatom takes the place of an atom of the edge, and pushes it out to the step's foot. Exchange on the terrace and along the foot isn't covered, though on some (100) faces it is the terrace's easier move.", "energies_eV": {"barrier for hopping on the terrace": {"RPBE": 0.267, "r²SCAN+rVV10": 0.323}, "barrier for hopping along the step's foot": {"RPBE": 0.283, "r²SCAN+rVV10": 0.317}, "barrier for descending by a hop": {"RPBE": 1.416, "r²SCAN+rVV10": 1.574}, "Ehrlich–Schwoebel barrier, by a hop": {"RPBE": 1.531, "r²SCAN+rVV10": 1.796}, "barrier for descending by exchange": {"RPBE": 0.256, "r²SCAN+rVV10": 0.249}, "Ehrlich–Schwoebel barrier, by exchange": {"RPBE": 0.37, "r²SCAN+rVV10": 0.471}, "energy at the step's foot, from the terrace": {"RPBE": -0.596, "r²SCAN+rVV10": -0.575}, "adsorption energy at the step's foot": {"RPBE": -6.501, "r²SCAN+rVV10": -6.586}}, "rates_per_second": {"about": "At 25, 100, 250 and 400 °C, for crossing one copy of that saddle from the site that its barrier counts from, by transition-state theory with no tunnelling or recrossing. Every method takes RPBE's prefactors, which treat the adatom alone, on a held slab, as a quantum harmonic oscillator. The prefactors haven't been checked against measurements, and an error of 0.1 eV in a barrier changes a rate 49-fold at 25 °C and 5.6-fold at 400 °C.", "hopping on the terrace": {"prefactor": "1.1e12, 1.1e12, 1.1e12, 1.1e12 (from vibrations of 1.2, 2.7 and 4.9 THz at the site, and 2.9 and 5.2 THz across the saddle)", "RPBE": "3.3e7, 2.7e8, 2.9e9, 1.1e10", "r²SCAN+rVV10": "3.8e6, 4.7e7, 8.4e8, 4.2e9"}, "hopping along the step's foot": {"prefactor": "1.5e12, 1.5e12, 1.5e12, 1.5e12 (from vibrations of 1.6, 2.5 and 4.5 THz at the site, and 2.6 and 4.5 THz across the saddle)", "RPBE": "2.5e7, 2.3e8, 2.9e9, 1.2e10", "r²SCAN+rVV10": "6.7e6, 8.0e7, 1.4e9, 6.5e9"}, "descending by a hop": {"prefactor": "1.5e12, 1.5e12, 1.5e12, 1.5e12 (from vibrations of 1.4, 2.5 and 4.9 THz at the site, and 2.6 and 4.3 THz across the saddle)", "RPBE": "1.7e-12, 1.1e-7, 3.4e-2, 3.7e1", "r²SCAN+rVV10": "3.7e-15, 8.2e-10, 1.0e-3, 2.4e0"}, "descending by exchange": {"prefactor": "1.1e12, 1.1e12, 1.1e12, 1.1e12 (assumed to be that for hopping on the terrace, so these rates may be tenfold off or more)", "RPBE": "5.1e7, 3.8e8, 3.7e9, 1.3e10", "r²SCAN+rVV10": "6.7e7, 4.7e8, 4.3e9, 1.5e10"}}, "sites_and_saddles_in_RPBE": {"terrace site": {"nearest_neighbours_A": "2 Fe at 2.25, 1 Fe at 2.40, 1 Fe at 2.65", "distance_beyond_the_edge's_row_A": -3.6, "height_over_the_edge's_row_A": 1.64, "most_displaced_atom_of_the_slab": "Fe, by 0.12 Å", "adatom's_Bader_charge_e": 0.1, "adatom's_Hirshfeld_moment_muB_along_the_top_layer's": -1.27, "change_in_the_work_function_eV": -0.43, "atoms_around_the_adatom_A": "W 0.00 0.00 0.00; Fe 1.01 0.78 -1.85; Fe -0.70 -1.64 -1.38; Fe -1.51 0.74 -1.72; Fe 1.77 -1.51 -1.26; Fe 0.13 -0.77 -3.55; Fe 0.12 3.04 -2.10; Fe -3.13 -1.53 -1.28; Fe 3.43 0.74 -1.72; Fe 0.26 -3.82 -0.90"}, "saddle on the terrace": {"energy_over_the_terrace_site_eV": 0.267, "nearest_neighbours_A": "1 Fe at 2.18, 1 Fe at 2.19", "distance_beyond_the_edge's_row_A": -3.49, "height_over_the_edge's_row_A": 1.65, "most_displaced_atom_of_the_slab": "Fe, by 0.18 Å", "adatom's_Bader_charge_e": 0.11, "adatom's_Hirshfeld_moment_muB_along_the_top_layer's": -1.17, "change_in_the_work_function_eV": -0.4, "adatom's_rough_share_of_the_motion_along_the_path": 0.96, "atoms_around_the_adatom_A": "W 0.00 0.00 0.00; Fe -0.46 0.92 -1.92; Fe 0.54 -1.57 -1.42; Fe -1.93 -1.39 -1.27; Fe 2.00 0.81 -1.69; Fe -2.88 0.87 -1.75; Fe 2.95 -1.46 -1.30; Fe -1.23 -0.67 -3.58; Fe 1.26 -0.66 -3.58; Fe -1.07 -3.70 -0.98; Fe 1.24 3.14 -2.15; Fe -1.25 3.19 -2.14; Fe 1.43 -3.76 -0.92"}, "site at the brink": {"energy_over_the_terrace_site_eV": 0.381, "nearest_neighbours_A": "1 Fe at 2.23, 1 Fe at 2.26, 1 Fe at 2.36", "distance_beyond_the_edge's_row_A": -1.34, "height_over_the_edge's_row_A": 1.63, "most_displaced_atom_of_the_slab": "Fe, by 0.13 Å", "adatom's_Bader_charge_e": 0.09, "adatom's_Hirshfeld_moment_muB_along_the_top_layer's": -1.27, "change_in_the_work_function_eV": -0.36, "atoms_around_the_adatom_A": "W 0.00 0.00 0.00; Fe 1.07 0.72 -1.83; Fe -0.56 -1.66 -1.43; Fe -1.46 0.68 -1.73; Fe 1.89 -1.55 -1.30; Fe -2.98 -1.61 -1.32; Fe 0.16 2.96 -2.14; Fe 0.19 -0.85 -3.55; Fe 3.50 0.66 -1.70"}, "saddle of the descent by a hop": {"energy_over_the_terrace_site_eV": 1.798, "nearest_neighbours_A": "1 Fe at 2.14, 1 Fe at 2.16", "distance_beyond_the_edge's_row_A": 0.67, "height_over_the_edge's_row_A": 1.36, "most_displaced_atom_of_the_slab": "Fe, by 0.21 Å", "adatom's_Bader_charge_e": 0.16, "adatom's_Hirshfeld_moment_muB_along_the_top_layer's": -1.54, "change_in_the_work_function_eV": -0.33, "adatom's_rough_share_of_the_motion_along_the_path": 0.59, "atoms_around_the_adatom_A": "W 0.00 0.00 0.00; Fe -1.31 0.49 -1.62; Fe 1.42 0.47 -1.56; Fe 0.35 2.67 -1.74; Fe 0.25 -1.16 -3.02; Fe -0.47 1.20 -3.67; Fe -2.16 2.72 -1.83; Fe -3.64 0.39 -1.42; Fe 3.76 0.37 -1.39; Fe -2.25 -1.15 -3.14"}, "saddle of the descent by exchange": {"energy_over_the_terrace_site_eV": 0.637, "nearest_neighbours_A": "1 Fe at 2.28, 1 Fe at 2.31, 1 Fe at 2.32, 1 Fe at 2.56", "distance_beyond_the_edge's_row_A": -1.07, "height_over_the_edge's_row_A": 1.38, "most_displaced_atom_of_the_slab": "Fe, by 0.73 Å", "adatom's_Bader_charge_e": 0.09, "adatom's_Hirshfeld_moment_muB_along_the_top_layer's": -1.14, "change_in_the_work_function_eV": -0.34, "adatom's_rough_share_of_the_motion_along_the_path": 0.23, "atoms_around_the_adatom_A": "W 0.00 0.00 0.00; Fe 1.15 1.11 -1.63; Fe -1.40 0.92 -1.59; Fe -0.52 -2.03 -1.01; Fe 1.92 -1.25 -1.15; Fe 0.20 -0.56 -3.25; Fe -2.90 -1.26 -1.13; Fe 0.20 3.31 -1.95; Fe 3.56 0.97 -1.49; Fe -2.28 -0.53 -3.34; Fe 0.99 -2.86 -2.85; Fe -0.61 1.77 -3.76"}, "site at the step's foot": {"energy_over_the_terrace_site_eV": -0.596, "nearest_neighbours_A": "1 Fe at 2.26, 1 Fe at 2.38, 2 Fe at 2.52", "distance_beyond_the_edge's_row_A": 2.31, "height_over_the_edge's_row_A": -0.24, "most_displaced_atom_of_the_slab": "Fe, by 0.14 Å", "adatom's_Bader_charge_e": 0.09, "adatom's_Hirshfeld_moment_muB_along_the_top_layer's": -1.13, "change_in_the_work_function_eV": -0.1, "atoms_around_the_adatom_A": "W 0.00 0.00 0.00; Fe 0.63 0.81 -2.01; Fe -1.04 -1.53 -1.50; Fe 1.45 -1.50 -1.42; Fe -0.91 2.34 -0.18; Fe -1.88 0.76 -1.82; Fe 1.52 2.28 -0.21; Fe 3.07 0.77 -1.85; Fe -0.20 -0.73 -3.70; Fe -0.17 -3.77 -0.98; Fe -0.18 3.10 -2.37; Fe -3.49 -1.49 -1.39; Fe -3.38 2.31 -0.17"}, "saddle along the step's foot": {"energy_over_the_terrace_site_eV": -0.314, "nearest_neighbours_A": "1 Fe at 2.22, 1 Fe at 2.28, 1 Fe at 2.45", "distance_beyond_the_edge's_row_A": 2.27, "height_over_the_edge's_row_A": -0.25, "most_displaced_atom_of_the_slab": "Fe, by 0.18 Å", "adatom's_Bader_charge_e": 0.08, "adatom's_Hirshfeld_moment_muB_along_the_top_layer's": -1.03, "change_in_the_work_function_eV": -0.09, "adatom's_rough_share_of_the_motion_along_the_path": 0.91, "atoms_around_the_adatom_A": "W 0.00 0.00 0.00; Fe -0.41 0.81 -2.03; Fe 0.54 -1.60 -1.53; Fe 0.61 2.37 -0.16; Fe -1.92 -1.50 -1.37; Fe 2.06 0.73 -1.78; Fe -1.81 2.26 -0.14; Fe -2.84 0.75 -1.83; Fe 2.97 -1.54 -1.37; Fe 3.07 2.29 -0.15; Fe -1.17 -0.76 -3.68; Fe 1.33 -0.75 -3.68; Fe -1.14 3.09 -2.35; Fe -1.11 -3.80 -0.99; Fe 1.35 3.06 -2.35; Fe 1.37 -3.82 -0.98"}}, "clean_surface": {"work_function_eV": {"RPBE": 4.31, "r²SCAN+rVV10": 4.61}, "largest_Hirshfeld_moment_of_an_atom_muB": {"RPBE": 3.01, "r²SCAN+rVV10": 3.13}}, "free_atom": {"moment_muB": {"RPBE": 6.0, "r²SCAN+rVV10": 6.0}, "note": "Each is that method's lowest state, while the real atom has 4 unpaired electrons (by ASE's table)."}, "run_times": ["r²SCAN+rVV10 relaxation of a bulk metal in the DFT code (1 atoms): 10 s on 8 vCPUs (AMD EPYC).", "r²SCAN+rVV10 relaxation of a clean slab (80 atoms): 50 s on one H100.", "RPBE relaxation of a bulk metal in the DFT code (1 atoms): 7 s on 8 vCPUs (AMD EPYC).", "RPBE relaxation of a clean slab, 2 runs (80 atoms): 13 to 34 s each on one H100.", "search for sites and paths on the learned potential PET-OMat-S v1.0.0 (81 atoms): 235 s on 8 vCPUs (AMD EPYC).", "RPBE single points that steer the search in the DFT code, 6 runs (81 atoms): 21 to 37 s each on one H100.", "search for sites and paths on the learned potential PET-OMat-S v1.0.0, corrected to the DFT points so far, 2 runs (81 atoms): 532 to 572 s each on 8 vCPUs (AMD EPYC).", "RPBE points that settle a minimum, and its search for lower states, in the DFT code, 3 runs (81 atoms): 41 to 56 s each on one H100.", "RPBE points that settle a saddle, and its search for lower states, in the DFT code, 4 runs (81 atoms): 42 to 94 s each on one H100.", "RPBE single point of a clean slab, with the search for lower states, in the DFT code (80 atoms): 22 s on one H100.", "RPBE states of a free atom in the DFT code (1 atoms): 13 s on 8 vCPUs (AMD EPYC).", "RPBE single points for the adatom's vibrations in the DFT code, 6 runs (81 atoms): 28 to 60 s each on one H100.", "r²SCAN+rVV10 single point of a clean slab, with the search for lower states, in the DFT code (80 atoms): 30 s on one H100.", "r²SCAN+rVV10 states of a free atom in the DFT code (1 atoms): 32 s on 8 vCPUs (AMD EPYC).", "r²SCAN+rVV10 points that settle a minimum, and its search for lower states, in the DFT code, 3 runs (81 atoms): 57 to 74 s each on one H100.", "r²SCAN+rVV10 points that settle a saddle, and its search for lower states, in the DFT code, 4 runs (81 atoms): 66 to 126 s each on one H100."]}